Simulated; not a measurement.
{"formula": "La3Ni", "space_group": "Pnma", "property": "relaxed structure and ground state", "method": {"name": "LDA", "program": "dft", "in_general": "The crystal is relaxed with density functional theory in a plane-wave PAW code, using LDA, the local density approximation, with spin. DFT starts from a learned potential's guess (PET-MAD or PET-OMat) where that lies near the starting structure, and from the starting structure too where the guess goes far. A few collinear magnetic orders are tried wherever a moment survives, and the relaxation keeps the starting symmetry unless such an order lowers it. All this is at 0 K, for perfectly ordered crystals, without zero-point energy, spin–orbit coupling, a Hubbard U or long-range dispersion forces.", "caveats": ["Its PAW files were made for PBE, and in tests two programs' LDA formation energies typically differed by 0.01 eV per atom, and by 0.02 in oxides."]}, "structure": {"cell": {"a": 6.906, "b": 9.849, "c": 6.352}, "sites": [["La", "4c", 0.0348, 0.25, 0.1441], ["La", "8d", 0.1653, 0.0642, 0.6679], ["Ni", "4c", 0.3774, 0.25, 0.9207]], "relaxed_in": "LDA", "starting_structure": "a calculated one from the Materials Project", "before_relaxation": {"space_group": "Pnma", "cell": {"a": 7.111, "b": 10.253, "c": 6.682}, "sites": [["La", "4c", 0.0423, 0.25, 0.1447], ["La", "8d", 0.1628, 0.0697, 0.6754], ["Ni", "4c", 0.3789, 0.25, 0.9331]]}}, "values": {"volume_Å3_per_atom": 27.0, "density_g_per_cm3": 7.31, "formation_energy_eV_per_atom": -0.165, "band_gap_eV": 0.0, "magnetic_order": "none"}, "notes_on_the_results": {"notes": ["Relaxed La₃Ni: space group Pnma, 16 atoms in the primitive cell, 27.00 Å³ per atom, 7.31 g/cm³", "Neighbours: La1 has 2 Ni at 2.76 and 2.97 Å (142° apart) and 12 La at 3.59 to 3.90 Å [1 more Ni at 3.75 Å]. La2 has 3 Ni (1 at 2.76, 1 at 2.84 and 1 at 3.48 Å, the nearest two 93° apart) and 11 La at 3.37 to 3.90 Å. Ni has 8 La (6 at 2.76 to 2.97 and 2 at 3.48 Å).", "Formation energy: −0.165 eV per atom, from double hcp La (space group P6_3/mmc) and ferromagnetic fcc Ni (space group Fm-3m).", "Magnetism: no moments. No lower state came from starting with parallel or opposed spins.", "Band gap (LDA): none, so it is a metal. The density of states at the Fermi level, averaged over about 0.1 eV, is 1.04 per eV per atom."]}, "run_times": {"this_calculation": ["LDA single point, 16 runs (16 atoms): from 16 s (90 k-points, light settings) to 1.8 min (90 k-points, spin-polarised, light settings) on 4 vCPUs (AMD EPYC), summing to 13 min.", "LDA single point, 3 runs (16 atoms, 90 k-points, spin-polarised, light settings): 22 to 27 s each on 16 vCPUs, summing to 72 s.", "LDA relaxation (16 atoms, 90 k-points, 7 steps): 23 s on 16 vCPUs (AMD EPYC).", "LDA single point with band energies (16 atoms, 96 k-points, bands at 116 k-points): 28 s on 16 vCPUs (AMD EPYC).", "Together these used 86 vCPU-minutes."]}}